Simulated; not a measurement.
{"formula": "Bi3ScCr2O12", "space_group": "C2/c", "property": "band gap under pressure", "method": {"name": "r²SCAN, from cells of slightly less and more volume with the shape and atoms relaxed, at 0 K", "program": "dft", "known_error": "In our tests of r²SCAN on nine mostly stiff crystals without moments, the gap's dE/d ln V was on average 1.0 eV from the measured one and its dE/dP 7 meV per GPa, though a soft crystal's error per GPa can be many times that."}, "notes": ["The slopes leave out spin–orbit coupling, which can change them."], "values": {"gap_slope_with_pressure_meV_per_GPa": -78.3, "gap_slope_with_log_volume_eV": 5.2, "least_direct_gap_slope_with_log_volume_eV": 5.69, "hydrostatic_bulk_modulus_GPa": 66.4}, "structure": {"cell": {"a": 16.437, "b": 11.748, "c": 5.263, "beta": 102.79}, "sites": [["Bi", "4e", 0, 0.1692, 0.25], ["Bi", "8f", 0.1596, 0.3827, 0.4313], ["Sc", "4e", 0, 0.5855, 0.25], ["Cr", "8f", 0.1688, 0.1304, 0.9409], ["O", "8f", 0.0473, 0.3002, 0.5215], ["O", "8f", 0.0854, 0.4756, 0.0881], ["O", "8f", 0.0962, 0.0475, 0.7942], ["O", "8f", 0.1245, 0.2178, 0.1318], ["O", "8f", 0.2056, 0.2022, 0.7254], ["O", "8f", 0.2527, 0.4416, 0.8796]], "relaxed_in": "r²SCAN", "starting_structure": "a guess, made by putting other elements into another crystal's structure, and relaxing or resizing it with learned potentials"}, "ground_state": {"method": "r²SCAN", "program": "dft", "energy_above_hull_meV_per_atom": 0, "band_gap_eV": 2.07, "band_gap_with_spin_orbit_eV": 2.06, "magnetic_order": "none"}, "notes_on_the_results": {"notes": ["With 2% less and more volume (steps of 0.02 in ln V), and the shape and atoms relaxed, the pressure changes by +1.42 and −1.23 GPa, which is a bulk modulus of 66.4 GPa. Each 1% of volume changes a by 0.18%, b by 0.43% and c by 0.29%, and the angles too.", "The r²SCAN gap changes by −105 meV when squeezed and by +103 meV when stretched, so dE/d ln V is 5.20 eV and dE/dP is −78.3 meV per GPa.", "The least direct gap changes by −115 meV when squeezed and by +112 meV when stretched, so its dE/d ln V is 5.69 eV and its dE/dP is −85.7 meV per GPa.", "The remaining notes are on the crystal's structure and ground state.", "Without spin–orbit coupling, a wide gap in r²SCAN of an oxide of Bi is typically within about 10% of the measured edge of absorption."]}, "run_times": {"this_property": ["r²SCAN relaxation in a fixed cell, 7 runs (36 atoms, 105 k-points): from 36 s (1 step) to 3.9 min (7 steps) on 16 vCPUs (Intel Xeon), summing to 15 min.", "r²SCAN single point with band energies, 3 runs (36 atoms, 24 k-points): from 24 s (bands at 41 k-points) to 44 s (bands at 40 k-points) on 16 vCPUs (Intel Xeon), summing to 1.7 min.", "Together these used 4.5 vCPU-hours."]}}